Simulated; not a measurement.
{"formula": "Li2BaU2S7", "space_group": "I4/mmm", "property": "magnetic ground state among collinear orders", "method": {"name": "r²SCAN", "program": "dft", "known_error": "On compounds of Ce, Yb and the actinides in our tests, it told rightly whether a magnet has a net moment or is an antiferromagnet in 29 of 41, and gave moments to 30 of 43 that have no magnetic order. Its competing phases and elements may have used any of our builds. Put on one zero, their energies agreed within 0.13 meV per atom in nine of ten, but about one magnetic run in fifty ended in another state."}, "notes": ["The moments are spins alone, and a site's is that within a sphere whose radius is about 0.4 of its atom's shortest bond.", "A label such as S2 counts that element's sites, in the structure's order.", "The values with spin–orbit coupling rest on a further run, with no atom moved and the spins started along c. All the others leave it out. A small change in an actinide's spin doesn't show that the coupling matters little.", "A partly filled 5f shell has several states in r²SCAN, and a calculation can end in one that is up to 0.1 eV per atom above the lowest, with another gap and another ranking of the magnetic orders.", "The moments on uranium are the spins alone, without the orbital moment, which opposes the spin and is usually as large or larger. The real moments on uranium, and their order, may be quite different, or they may vanish.", "r²SCAN puts the filled 5f levels of uranium too high and the empty ones too low, so the real gap may be much wider than r²SCAN's.", "With spin–orbit coupling a gap in r²SCAN is usually too narrow, so it needn't be nearer the real one than the gap without."], "caution": "Some of these results are doubtful; see the notes after them.", "values": {"magnetic_order": "antiferromagnetic", "net_moment_μB_per_formula_unit": 0.0, "site_moments_μB": {"U": [1.17, -1.17], "S2": [0.06, -0.06]}, "with_spin_orbit": {"sizes_of_spin_moments_μB": {"U": 1.07}}, "without_it_on_the_same_k_points": {"sizes_of_spin_moments_μB": {"U": 1.17}}}, "structure": {"cell": {"a": 5.235, "c": 21.132}, "sites": [["Li", "4d", 0, 0.5, 0.25], ["Ba", "2a", 0, 0, 0], ["U", "4e", 0, 0, 0.3769], ["S", "2b", 0, 0, 0.5], ["S", "4e", 0, 0, 0.2599], ["S", "8g", 0, 0.5, 0.1126]], "relaxed_in": "r²SCAN", "starting_structure": "a calculated one from the Alexandria database"}, "ground_state": {"method": "r²SCAN", "program": "dft", "energy_above_hull_meV_per_atom": 41}, "notes_on_the_results": {"notes": ["By their coarse meshes of k-points, the list's energies can be several meV off.", "Spins are opposed in all of the U–U pairs at 5.20 Å and in all at 5.23 Å. The pairs that S bridges at over 140° are U–S–U at 5.20 Å (180°) and 5.23 Å (170°), all opposed.", "This is the lowest state found from ten collinear starts. The list's distances and energies, per U, are from rougher runs with fewer k-points, on the structure relaxed from parallel spins. With the two compared states relaxed and with the full k-points, this state lies 272 meV per U below parallel spins. The list leaves out further states, from −258 up. In the list, the state at 0 is a metal.", "Parallel spins stay a metal, where this order has a gap. They may have missed a filling of the orbitals that would give them one too, so the difference between the two may not be a coupling of the spins."]}}